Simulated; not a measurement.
{"formula": "K4BiPu3Se8", "space_group": "R-3m", "property": "relaxed structure and formation energy", "method": {"name": "r²SCAN+rVV10", "program": "dft", "known_error": "On compounds of Pa to Cm in our tests, with or without rVV10, it missed over 50 measured formation enthalpies by 0.07 to 0.08 eV per atom and 147 volumes by 2.2% on average."}, "notes": ["A learned potential took the relaxation's first steps, and DFT finished it. No distortion of lower symmetry was looked for, except any that an order of spins or orbitals brings, so the crystal may be unstable against one.", "The values with spin–orbit coupling rest on a further run, with no atom moved and the spins started along c. All the others leave it out. With Pa to Cm we haven't tested the coupling's effect on the formation energy against measurement, and it can differ much between functionals and between programs.", "The hull is built from a list of measured and predicted phases of these elements, in the same method. Most of those were relaxed by a learned potential and then loosely by DFT, which in a few left the potential's cell as it was.", "In our tests the cohesive energies of Th to Cm missed by up to 1 eV per atom.", "Without spin–orbit coupling, which lowers free atoms of Tl, Pb, Bi and Po, the cohesive energy is too high.", "The density takes Pu's mass number as 244.", "A label such as K1 counts that element's sites, in the structure's order.", "The formation energy is relative to bcc K, rhombohedral Bi, distorted δ-Pu (not its usual form, antiferromagnetic in r²SCAN+rVV10, unlike the real metal) and trigonal Se.", "Our list of phases has no other structure of this formula, so none was compared.", "A partly filled 5f shell has several states in r²SCAN, and a calculation can end in one that is up to 0.1 eV per atom above the lowest, with another gap and another ranking of the magnetic orders.", "The moments on plutonium are the spins alone, without the orbital moment, which opposes the spin and is usually as large or larger. The real moments on plutonium, and their order, may be quite different, or they may vanish. With five 5f electrons plutonium's real moment is about 1 μB at most, and with six it is zero, so a larger spin here doesn't mean a larger real moment.", "Plutonium has no stable isotope, so this crystal is radioactive.", "Whether the band gap is direct is left open, since the calculated cell is nearly 4 copies of a smaller one, whose bands it folds together. r²SCAN puts the filled 5f levels of plutonium too high and the empty ones too low, so the real gap may be much wider than r²SCAN's.", "With spin–orbit coupling a gap in r²SCAN+rVV10 is usually too narrow, so it needn't be nearer the real one than the gap without.", "r²SCAN+rVV10 can choose the wrong magnetic order, or give one to a crystal that really has none."], "caution": "Some of these results are doubtful; see the notes after them.", "values": {"formation_energy_eV_per_atom": -1.616, "energy_above_hull_meV_per_atom": 0, "cohesive_energy_eV_per_atom": 4.05, "band_gap_eV": 0.91, "density_g_per_cm3": 5.98, "volume_Å3_per_atom": 30.0, "magnetic_order": "ferromagnetic", "kind_of_order_is_decided_in_this_method": false, "net_moment_μB_per_formula_unit": 15.0, "formation_energy_with_spin_orbit_eV_per_atom": -1.58, "band_gap_with_spin_orbit_eV": 0.75, "dimensions_of_bonding": 3, "is_polar": false, "nearest_neighbours_Å": {"Pu–Se": 2.94, "Bi–Se": 2.96, "K–Se": 3.28}, "neighbours": {"K1": "6 Se at 3.28 Å [KSe₆ octahedron, angles 81 to 99°]", "K2": "6 Se at 3.30 Å [KSe₆ octahedron, angles 81 to 99°]", "Bi": "6 Se at 2.96 Å [BiSe₆ octahedron, angles 86 to 94°]", "Pu": "6 Se at 2.94 Å [PuSe₆ octahedron, angles 86 to 94°]", "Se1": "3 Pu at 2.94 Å and 3 K at 3.30 Å", "Se2": "2 Pu at 2.94 Å, 1 Bi at 2.96 Å and 3 K (1 at 3.28 and 2 at 3.30 Å)"}, "lowest_mixture_of_other_formulas": [{"formula": "KPuSe2", "space_group": "R-3m", "share_of_atoms": 0.75, "formation_energy_eV_per_atom": -1.837, "structure_is_from": "Alexandria"}, {"formula": "KBiSe2", "space_group": "R-3m", "share_of_atoms": 0.25, "formation_energy_eV_per_atom": -0.928}], "energy_above_that_mixture_meV_per_atom": -6}, "structure": {"cell": {"a": 8.581, "c": 22.576}, "sites": [["K", "3a", 0, 0, 0], ["K", "9e", 0.5, 0, 0], ["Bi", "3b", 0, 0, 0.5], ["Pu", "9d", 0.5, 0, 0.5], ["Se", "6c", 0, 0, 0.2368], ["Se", "18h", 0.1655, 0.8345, 0.0961]], "relaxed_in": "r²SCAN+rVV10", "before_relaxation": {"source": "a calculated one from the Alexandria database", "space_group": "R-3m", "cell": {"a": 8.606, "c": 22.95}, "sites": [["K", "3a", 0, 0, 0], ["K", "9e", 0.5, 0, 0], ["Bi", "3b", 0, 0, 0.5], ["Pu", "9d", 0.5, 0, 0.5], ["Se", "6c", 0, 0, 0.2343], ["Se", "18h", 0.1642, 0.8358, 0.0974]]}}, "notes_on_the_results": {"notes": ["Through its 6 Se, Bi shares edges with 6 Pu. Through its 6 Se, Pu shares edges with 2 Bi and 4 Pu. That count leaves out K.", "The magnetic order is undecided, since the lowest states are too close to rank with confidence.", "Spin–orbit coupling changes the gap by at most a third, and on average narrows the direct gaps by under a third of the least one, so the bands are taken not to be inverted by it."]}, "run_times": {"relaxation_and_ground_state": ["The learned potential PET-OMat, first guess at the structure, which DFT may not use (16 atoms): 6 s on 4 vCPUs (AMD EPYC).", "r²SCAN+rVV10 single point, 3 runs (16 atoms, spin-polarised): from 85 s (3×3×3 k-mesh, light settings) to 1.7 min (32 k-points, light settings) on 4 vCPUs (Intel Xeon), summing to 4.7 min.", "r²SCAN+rVV10 single point, 8 runs (spin-polarised): from 32 s (32 atoms, 16 k-points, light settings) to 3.9 min (32 atoms, 49 k-points) on 16 vCPUs (Intel Xeon), summing to 15 min.", "r²SCAN+rVV10 relaxation (16 atoms, 50 k-points, spin-polarised, 6 steps): 2.9 min on 16 vCPUs (Intel Xeon).", "r²SCAN+rVV10 single point with band energies, 3 runs (16 atoms, spin-polarised): from 85 s (98 k-points, bands at 38 k-points) to 88 s (98 k-points, bands at 53 k-points) on 16 vCPUs (Intel Xeon), summing to 4.3 min.", "r²SCAN+rVV10+SOC single point with band energies, 2 runs (16 atoms, 3×3×3 k-mesh): 7.6 min (bands at 13 k-points) and 18 min (with a search for the band edges over many further k-points) on 16 vCPUs (Intel Xeon).", "Together these used 13 vCPU-hours."]}}